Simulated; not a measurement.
{"formula": "CoP2", "space_group": "P2_1/c", "property": "relaxed structure and ground state", "method": {"name": "BLYP", "program": "dft", "in_general": "The crystal is relaxed with density functional theory in a plane-wave PAW code, using BLYP, a GGA functional, with spin. DFT starts from a learned potential's guess (PET-MAD or PET-OMat) where that lies near the starting structure, and from the starting structure too where the guess goes far. A few collinear magnetic orders are tried wherever a moment survives, and the relaxation keeps the starting symmetry unless such an order lowers it. All this is at 0 K, for perfectly ordered crystals, without zero-point energy, spin–orbit coupling, a Hubbard U or long-range dispersion forces."}, "structure": {"cell": {"a": 5.661, "b": 5.65, "c": 5.718, "beta": 113.58}, "sites": [["Co", "4e", 0.2283, 0.002, 0.2145], ["P", "4e", 0.161, 0.1271, 0.8212], ["P", "4e", 0.3428, 0.6248, 0.1354]], "relaxed_in": "BLYP", "starting_structure": "a measured one from the Crystallography Open Database", "before_relaxation": {"space_group": "P2_1/c", "cell": {"a": 5.551, "b": 5.549, "c": 5.614, "beta": 114.71}, "sites": [["Co", "4e", 0.2292, 0.0012, 0.2141], ["P", "4e", 0.1617, 0.1279, 0.818], ["P", "4e", 0.341, 0.6267, 0.1352]]}}, "values": {"volume_Å3_per_atom": 13.97, "density_g_per_cm3": 4.79, "formation_energy_eV_per_atom": -0.401, "band_gap_eV": 0.39, "least_direct_gap_eV": 0.45, "magnetic_order": "none"}, "measured": ["Measured at an unlisted temperature: a = 5.551 Å, b = 5.549 Å, c = 5.614 Å and β = 114.71° (Jeitschko et al., Journal of Solid State Chemistry 52, 320, 1984; COD 1536136). The relaxed volume is 6.7% larger. In the measured cell, the relaxed fractional coordinates put every atom within 0.02 Å of its measured place."], "notes_on_the_results": {"notes": ["Relaxed CoP₂: space group P2_1/c, 12 atoms in the primitive cell, 13.97 Å³ per atom, 4.79 g/cm³", "Neighbours: Co has 6 P at 2.24 to 2.34 Å and 1 Co at 2.76 Å [CoP₆ octahedron, angles 81 to 104°]. P1 has 3 Co (1 at 2.24, 1 at 2.25 and 1 at 2.26 Å) and 1 P at 2.26 Å. P2 has 1 P at 2.26 Å and 3 Co (1 at 2.32, 1 at 2.33 and 1 at 2.34 Å).", "Formation energy: −0.401 eV per atom, from ferromagnetic hcp Co (space group P6_3/mmc) and black P (space group Cmce; measured enthalpies start from red P or else from white P, which lies higher).", "Magnetism: no moments survive from a start with parallel spins.", "Band gap (BLYP): 0.39 eV, indirect, from the zone-boundary point k = (0.5, 0, 0) to a point near k = (0.06, 0.02, 0.16). The least direct gap is 0.45 eV, at the zone-boundary point k = (0.5, 0, 0). Here k is in the reciprocal axes of the conventional cell."]}, "run_times": {"this_calculation": ["The learned potential PET-OMat, first guess at the structure, which DFT may not use (12 atoms): 7 s on 4 vCPUs (Intel Xeon).", "BLYP single point, 3 runs (12 atoms): from 6 s (60 k-points, spin-polarised) to 10 s (256 k-points) on 4 vCPUs (AMD EPYC), summing to 25 s.", "BLYP relaxation (12 atoms, 128 k-points, 7 steps): 14 s on 4 vCPUs (AMD EPYC).", "BLYP single point with band energies (12 atoms, 150 k-points, bands at 226 k-points): 10 s on 16 vCPUs (Intel Xeon).", "BLYP single point with band energies, 2 runs (12 atoms, 150 k-points): 7 s (bands at 15 k-points) and 8 s (bands at 41 k-points) on 4 vCPUs (AMD EPYC).", "Together these used 6.7 vCPU-minutes."]}}